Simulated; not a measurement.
{"formula": "Pt2Si", "space_group": "I4/mmm", "property": "relaxed structure and ground state", "method": {"name": "OFR2", "program": "VASP 6.6.1", "in_general": "The crystal is relaxed with density functional theory in VASP, a plane-wave PAW code, using OFR2, a meta-GGA functional that takes the density's Laplacian in place of the orbitals' kinetic energy, with spin. DFT starts from a learned potential's guess (PET-MAD or PET-OMat) where that lies near the starting structure, and from the starting structure too where the guess goes far. A few collinear magnetic orders are tried wherever a moment survives, and the relaxation keeps the starting symmetry unless such an order lowers it. All this is at 0 K, for perfectly ordered crystals, without zero-point energy, spin–orbit coupling, a Hubbard U or long-range dispersion forces. VASP gives the energies, forces and stresses, and our own optimiser moves the atoms and the cell, with the stress corrected for the finite cutoff. In our tests 14 of 17 magnets with up to four atoms gave a result, for 4 to 38 core-hours each, and most larger ones hadn't after three hours on 16 CPUs. Its stress missed its energy's slope by enough to move the volumes of elemental H, Mn and Fe by 4 to 5%, and its forces on Zr were noisy by up to 0.08 eV/Å. Two elements that it doesn't take here converged in it to energies that seem too low by over 0.1 eV per atom, and a compound could do the same.", "caveats": ["In our tests this functional took one or more elements, which it isn't run on, to energies that seem too low by over 0.1 eV per atom. A compound could do the same."]}, "values": {"volume_Å3_per_atom": 15.34, "density_g_per_cm3": 15.1, "formation_energy_eV_per_atom": -0.718, "band_gap_eV": 0.0, "magnetic_order": "none"}, "structure": {"cell": {"a": 3.929, "c": 5.96}, "sites": [["Pt", "4d", 0, 0.5, 0.25], ["Si", "2a", 0, 0, 0]], "relaxed_in": "OFR2", "starting_structure": "a measured one from the Crystallography Open Database", "before_relaxation": {"space_group": "I4/mmm", "cell": {"a": 3.948, "c": 5.963}, "sites": [["Pt", "4d", 0, 0.5, 0.25], ["Si", "2a", 0, 0, 0]]}}, "measured": ["Measured at an unlisted temperature: a = 3.948 Å and c = 5.963 Å (Zeitschrift für Metallkunde 69, 524, 1978; COD 1539010). The relaxed volume is 1.0% smaller."], "notes_on_the_results": {"notes": ["Relaxed Pt₂Si: space group I4/mmm, 3 atoms in the primitive cell, 15.34 Å³ per atom, 15.10 g/cm³", "Neighbours: Pt has 4 Si at 2.47 Å and 6 Pt (4 at 2.78 and 2 at 2.98 Å). Si has 8 Pt at 2.47 Å [cube]. The shortest Si–Si distance is 3.93 Å.", "Formation energy: −0.718 eV per atom, from fcc Pt (space group Fm-3m) and Si (space group Fd-3m).", "Magnetism: no moments. No lower state came from starting with parallel spins.", "Band gap (OFR2): none, so it is a metal. The density of states at the Fermi level, averaged over about 0.1 eV, is 0.24 per eV per atom."]}, "run_times": {"this_calculation": ["VASP, OFR2 single point, 3 runs (3 atoms, light settings): from 38 s (5×5×5 k-mesh, spin-polarised) to 66 s (8×8×8 k-mesh, spin-polarised) on 4 vCPUs (AMD EPYC), summing to 2.5 min.", "The learned potential PET-OMat, finite-difference Hessian to precondition DFT's relaxation, 2 runs (3 atoms): 9 s each on 4 vCPUs (AMD EPYC).", "VASP, OFR2 relaxation (3 atoms, 432 k-points, 5 steps): 2.8 min on 4 vCPUs (AMD EPYC).", "VASP, OFR2 relaxation (3 atoms, 2,400 k-points, 3 steps): 1.7 min on 16 vCPUs (AMD EPYC).", "VASP, OFR2 single point with band energies (3 atoms, 10×10×10 k-mesh, bands at 219 k-points): 66 s on 4 vCPUs (Intel Xeon).", "Together these used 54 vCPU-minutes."]}}